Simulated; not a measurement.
{"subject": "Diffusion of one Ni adatom on Si(111), with one F on each top Si atom", "series": ["Adatoms on Si(111), with one F on each top Si atom, in which the adatom changes"], "substrate": "The cell has F₉H₉Si₅₄ and one adatom, in 11.53 × 11.53 Å at 120°, and is 25.6 Å high. The slab was cut from the bulk crystal, with 3 bilayers and an H-capped back. The lowest bilayer and its H are held. Its lattice constants are r²SCAN+rVV10's. The full, ordered layer is an idealised ending. The clean slab was relaxed in each semilocal method, also from one random shake, which found nothing lower by over 0.02 eV.", "method": {"r²SCAN+rVV10": "Plane-wave PAW in the DFT code, with a cutoff of 570 eV (the middle of a smooth one), 2 × 2 k-points centred on Γ, Gaussian smearing of 0.01 eV extrapolated to zero, and a dipole correction. Spin is collinear, with a free moment. Each site and saddle is converged to 0.03 eV/Å on DFT's own forces, and each saddle's DFT curvature along its path is negative or nearly zero, unless a doubt says otherwise. Forces had an SCF tolerance of 1e-6 eV an atom, which is looser than the default. Each energy had the default, and the program's search for lower electronic states.", "rev-vdW-DF2": "Converged in the same way in the same cell, with a cutoff of 510 eV. Its points began at r²SCAN+rVV10's, and it had no search of its own for other sites or paths.", "PBEsol": "Converged in the same way in the same cell, with a cutoff of 510 eV. Its points began at r²SCAN+rVV10's, and it had no search of its own for other sites or paths.", "HSE06+D3(BJ)": "Single points on r²SCAN+rVV10's structures, at 510 eV, with the search for lower electronic states. D3 has its published weights, under which its coefficients can jump along a path, so the barriers are HSE06's without it. Only each route's highest saddle was repeated.", "search": "The learned potential PET-OMat-S v1.0.0 and then PET-MAD-S v1.6.0, corrected to this case's 47 r²SCAN+rVV10 points, proposed the structures. From 8 unlike places it found 2 sites and traced 1 path between sites. Exchange with the surface's atoms isn't covered. Every energy here is DFT's, but which sites a saddle joins, and the stability of each point in other directions, rest on that corrected potential. Two uncorrected potentials also relaxed starts on and between the surface's caps. DFT tried 1 proposal of theirs, which gave no site under the lowest until then. Routes that stop at a minimum beneath the surface weren't sought.", "left_out": "The energies have no zero-point or thermal part, and no spin–orbit coupling. The cell is neutral, and the surface has no defects but those named."}, "known_errors": ["Against 87 measured barriers on flat faces, mostly of metals, r²SCAN+rVV10's median error is 26% (0.08 eV), more often too high than too low, which misses our mark of 20%. Between cases that share an adatom or a substrate and differ by over 0.1 eV, it has the right order in 169 of 186 pairs, with a mean error of 47% of the mean difference. The measurements have errors too, and those of different laboratories sometimes differ severalfold. Only 9 of them aren't on metals (Ge(001), Si(001), TiO2(110), graphene), and there the median error is 31% (0.09 eV), or 26% in PBEsol.", "Against 26 measured adsorption energies of metal atoms, nearly all on metals, r²SCAN+rVV10's median error is 26% (0.53 eV; always guessing the measured median gives 15%), and it binds too strongly in 21. That misses our mark of 10%.", "A harder search from other starts, begun on another potential, was made for 19 random cases of this sort (4 slower ones, on the less symmetric faces above all, had not ended, and may do worse). It changed 1 of 18 barriers by over 0.03 eV (+0.12 eV), and 3 more had a value in only one of the searches. Rearranged structures are only met by chance, and it met one over 0.1 eV below the usual search's lowest in 4 of those cases. In one its lowest site was 0.1 eV (3%) lower.", "Thicker or wider slabs of this sort weren't tried with an adatom."], "meanings": "An adsorption energy is from the clean slab and the free atom, and is negative where the atom binds. A barrier for hopping is the highest saddle on the lowest route that was found from the adatom's lowest site to a copy of it, less that site's energy. A structure counts as rearranged, and not as a site, if an atom of the slab has left its place, or if the adatom lies over 2 Å below where it would touch the slab from above (by covalent radii). The capping F isn't counted in that height, so a site may lie between the caps or under them. At a site no such F has come off the slab.", "doubts": ["Some of these results are doubtful; see the notes after them."], "energies_eV": {"barrier for hopping, in the easiest direction": {"r²SCAN+rVV10": 0.24, "rev-vdW-DF2": 0.179, "PBEsol": 0.146, "HSE06": 0.24}, "adsorption energy": {"r²SCAN+rVV10": -4.084, "rev-vdW-DF2": -4.086, "PBEsol": -4.99, "HSE06+D3(BJ)": -3.167}}, "agreement_between_methods": ["The barrier for hopping spans 0.094 eV among these 4 methods, or 47% of their mean size.", "The adsorption energy spans 1.823 eV among these 4 methods, or 45% of their mean size.", "They agree on the sign of each energy that more than one of them gives."], "rates_per_second": {"about": "At 25, 100, 250 and 400 °C, for crossing one copy of that saddle from the site that its barrier counts from, by transition-state theory with no tunnelling or recrossing. Every method takes r²SCAN+rVV10's prefactors, which treat the adatom alone, on a held slab, as a quantum harmonic oscillator. The prefactors haven't been checked against measurements, and an error of 0.1 eV in a barrier changes a rate 49-fold at 25 °C and 5.6-fold at 400 °C.", "hopping, in the easiest direction": {"prefactor": "5.2e12, 5.1e12, 5.1e12, 5.0e12 (from vibrations of 2.8, 6.0 and 6.0 THz at the site, and 4.4 and 4.5 THz across the saddle)", "note": "The barrier is under 3 kT from 400 °C in PBEsol. The motion is then no longer by separate hops, and the rate is only a scale.", "r²SCAN+rVV10": "4.6e8, 2.9e9, 2.5e10, 8.1e10", "rev-vdW-DF2": "4.9e9, 2.0e10, 9.6e10, 2.3e11", "PBEsol": "1.8e10, 5.5e10, 2.0e11, 4.1e11", "HSE06": "4.6e8, 2.9e9, 2.5e10, 8.1e10", "fastest_over_slowest": "39, 19, 8, 5.1"}}, "routes_in_r²SCAN+rVV10": {"barrier for hopping, in the easiest direction": "Routes of this height span the whole plane. On the corrected potential one of them has 1 move, of 3.8 Å, and advances by (1.9, -3.3) Å."}, "sites_and_saddles_in_r²SCAN+rVV10": {"lowest site": {"nearest_neighbours_A": "3 Si at 2.29, 3 Si at 2.33", "height_over_the_clean_slab's_outermost_atom_A": -2.13, "most_displaced_atom_of_the_slab": "F, by 0.16 Å", "adatom's_Hirshfeld_moment_muB": 0.0, "highest_filled_and_lowest_empty_level_at_the_sampled_k_points_from_the_vacuum_eV": {"r²SCAN+rVV10": [-6.32, -5.57], "HSE06+D3(BJ)": [-6.68, -5.46]}, "atoms_around_the_adatom_A": "Ni 0.00 0.00 0.00; Si -1.97 -1.14 -0.22; Si 0.00 2.28 -0.22; Si 1.97 -1.14 -0.22; Si -1.95 1.13 0.56; Si 0.00 -2.26 0.56; Si 1.96 1.13 0.56; F -2.05 1.19 2.16; F 0.00 -2.37 2.16; F 2.05 1.18 2.16; Si 0.00 0.00 -3.35; Si -1.93 -1.11 -2.58; Si 0.00 2.23 -2.58; Si 1.93 -1.11 -2.58"}, "saddle of the hop": {"energy_over_the_lowest_site_eV": 0.24, "place": "beneath the surface", "nearest_neighbours_A": "1 Si at 2.27, 1 Si at 2.28, 1 Si at 2.41, 1 Si at 2.47, 2 Si at 2.59, 1 Si at 2.60", "height_over_the_clean_slab's_outermost_atom_A": -4.01, "most_displaced_atom_of_the_slab": "Si, by 0.09 Å", "adatom's_Bader_charge_e": -0.11, "adatom's_Hirshfeld_moment_muB": 0.0, "highest_filled_and_lowest_empty_level_at_the_sampled_k_points_from_the_vacuum_eV": {"r²SCAN+rVV10": [-6.58, -5.86], "HSE06+D3(BJ)": [-6.96, -5.73]}, "adatom's_rough_share_of_the_motion_along_the_path": 0.94, "atoms_around_the_adatom_A": "Ni 0.00 0.00 0.00; Si 1.98 0.80 -0.77; Si -1.99 0.80 -0.76; Si 0.00 1.89 -1.50; Si 0.00 -0.40 2.44; Si 0.00 -2.51 -0.65; Si 1.89 0.72 1.62; Si -1.90 0.72 1.62; Si 1.93 -1.43 -1.49; Si -1.94 -1.43 -1.49; Si 0.00 -2.61 1.72; F 0.00 -0.28 4.04; Si 0.00 4.09 -0.71"}, "other site 1": {"energy_over_the_lowest_site_eV": 1.66, "nearest_neighbours_A": "1 F at 2.10, 2 Si at 2.13, 1 Si at 2.48", "height_over_the_clean_slab's_outermost_atom_A": -0.57, "most_displaced_atom_of_the_slab": "F, by 1.19 Å, with its neighbours 1 Si at 1.63 Å", "adatom's_Hirshfeld_moment_muB": 0.0, "highest_filled_and_lowest_empty_level_at_the_sampled_k_points_from_the_vacuum_eV": {"r²SCAN+rVV10": [-6.14, -5.17]}, "atoms_around_the_adatom_A": "Ni 0.00 0.00 0.00; F -2.04 -0.07 0.52; Si 1.99 -0.28 -0.71; Si -0.28 1.11 -1.80; Si -2.19 -0.05 -1.16; F 2.83 -0.61 0.64; F -0.20 3.27 0.56; F -0.19 -3.30 0.56; Si 1.77 -2.33 -1.81; Si -0.19 3.29 -1.04; Si -0.18 -3.36 -1.05; Si -2.12 -2.29 -1.82; Si 3.60 1.04 -1.79"}}, "clean_surface": {"band_edges_on_a_Γ_centred_3x3_mesh_from_the_vacuum_eV": {"r²SCAN+rVV10": [-6.69, -5.53], "HSE06+D3(BJ)": [-7.07, -5.48]}, "the_same_at_the_k_points_of_the_adatom's_runs,_which_can_miss_the_edges": {"r²SCAN+rVV10": [-6.69, -5.53], "HSE06+D3(BJ)": [-7.07, -5.47]}}, "free_atom": {"moment_muB": {"r²SCAN+rVV10": 2.0, "rev-vdW-DF2": 2.0, "PBEsol": 2.0, "HSE06+D3(BJ)": 2.0}}, "notes_on_the_results": {"doubts": ["At the lowest site the atom lies within the top layers, with six or more of their atoms around it, so it is no ordinary adatom.", "The saddle of the hop lies beneath the surface.", "For the free atom, the program warned in rev-vdW-DF2 that it couldn't confirm the electronic state as the lowest."]}, "run_times": ["r²SCAN+rVV10 relaxation of a clean slab (72 atoms): 74 s on 16 vCPUs (AMD EPYC).", "search for sites and paths on the learned potential PET-OMat-S v1.0.0 (73 atoms): 81 s on 8 vCPUs (AMD EPYC).", "r²SCAN+rVV10 single points that steer the search in the DFT code, 10 runs (73 atoms): 97 to 496 s each on 16 vCPUs (AMD EPYC, AMD EPYC 9755, Intel Xeon, Intel Xeon Platinum 8488C).", "search for sites and paths on the learned potential PET-MAD-S v1.6.0, corrected to the DFT points so far, 6 runs (73 atoms): 174 to 505 s each on 8 vCPUs (AMD EPYC, Intel Xeon).", "r²SCAN+rVV10 points that settle a minimum, and its search for lower states, in the DFT code, 4 runs (73 atoms): 235 to 639 s each on 16 vCPUs (AMD EPYC, Intel Xeon).", "r²SCAN+rVV10 points that settle a saddle, and its search for lower states, in the DFT code, 4 runs (73 atoms): 384 to 957 s each on 16 vCPUs (Intel Xeon).", "search for sites between the caps, on the learned potential PET-OMat-S v1.0.0 (73 atoms): 63 s on 16 vCPUs (AMD EPYC).", "search for sites between the caps, on the learned potential PET-MAD-S v1.6.0 (73 atoms): 72 s on 16 vCPUs (Intel Xeon).", "r²SCAN+rVV10 single point of a clean slab, with the search for lower states, in the DFT code (72 atoms): 52 s on 16 vCPUs (AMD EPYC).", "r²SCAN+rVV10 states of a free atom in the DFT code (1 atoms): 123 s on 8 vCPUs (AMD EPYC).", "r²SCAN+rVV10 single point of a clean slab, for its band edges, in the DFT code (72 atoms): 9 s on one H200.", "r²SCAN+rVV10 single points for the adatom's vibrations in the DFT code, 2 runs (73 atoms): 136 to 153 s each on 16 vCPUs (AMD EPYC 9755).", "rev-vdW-DF2 relaxation of a clean slab, 2 runs (72 atoms): 16 to 64 s each on 16 vCPUs (AMD EPYC).", "rev-vdW-DF2 single point of a clean slab, with the search for lower states, in the DFT code (72 atoms): 41 s on 16 vCPUs (AMD EPYC).", "rev-vdW-DF2 states of a free atom in the DFT code (1 atoms): 324 s on 8 vCPUs (AMD EPYC).", "rev-vdW-DF2 points that settle a minimum, and its search for lower states, in the DFT code (73 atoms): 236 s on 16 vCPUs (Intel Xeon).", "rev-vdW-DF2 points that settle a saddle, and its search for lower states, in the DFT code, 2 runs (73 atoms): 173 to 183 s each on 16 vCPUs (AMD EPYC).", "PBEsol relaxation of a clean slab, 2 runs (72 atoms): 12 to 57 s each on 16 vCPUs (AMD EPYC).", "PBEsol single point of a clean slab, with the search for lower states, in the DFT code (72 atoms): 44 s on 16 vCPUs (AMD EPYC).", "PBEsol states of a free atom in the DFT code (1 atoms): 27 s on 8 vCPUs (AMD EPYC).", "PBEsol points that settle a minimum, and its search for lower states, in the DFT code (73 atoms): 234 s on 16 vCPUs (Intel Xeon).", "PBEsol points that settle a saddle, and its search for lower states, in the DFT code, 2 runs (73 atoms): 405 to 412 s each on 16 vCPUs (Intel Xeon).", "HSE06+D3(BJ) single point of a clean slab, with the search for lower states, in the DFT code (72 atoms): 25 s on one H200.", "HSE06+D3(BJ) states of a free atom in the DFT code (1 atoms): 253 s on 8 vCPUs (AMD EPYC).", "HSE06+D3(BJ) single point of a clean slab, for its band edges, in the DFT code (72 atoms): 13 s on one H200.", "HSE06+D3(BJ) single points, with the search for lower states, in the DFT code (73 atoms): 39 s on one H100."]}